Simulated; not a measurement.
{"formula": "AgGaS2", "space_group": "I-42d", "property": "vacancy", "of": {"defect": "S vacancy", "charge": 0}, "method": {"name": "r²SCAN supercell, relaxed in a fixed cell", "program": "dft", "known_error": "In 25 pure metals the vacancy's energy was 0.3 eV from the measured one on average and up to 1.1 eV off, and five vacancies other than O's in compounds with a gap were 0.2 to 1.1 eV too low; no alloy or metallic compound was checked, and of magnetic compounds only two oxides, whose O vacancies were 0.3 and 0.9 eV too high."}, "notes": ["It is in a supercell of 64 atoms that repeats every 11.5 Å.", "In the compound the chemical potential of S is at most its element's, and wherever it is lower, the vacancy costs less by as much.", "Only the neutral defect was calculated, though in a crystal with a gap a charged one may cost less.", "The remaining notes are on the crystal's structure and ground state.", "r²SCAN puts Cu's and Ag's filled d levels too high, so such a compound's gap is typically 0.6 to 1.1 eV too narrow, and can close."], "structure": {"cell": {"a": 5.756, "c": 10.391}, "sites": [["Ag", "4a", 0, 0, 0], ["Ga", "4b", 0, 0, 0.5], ["S", "8d", 0.2893, 0.25, 0.125]], "relaxed_in": "r²SCAN", "starting_structure": "a measured one from the Crystallography Open Database"}, "values": {"formation_energy_with_its_atom_put_in_its_element_eV": 2.57, "the_same_with_no_atom_moved_eV": 3.69, "element_as": "orthorhombic S₈ (space group Fddd)", "change_of_net_moment_muB": 0.0}, "ground_state": {"method": "r²SCAN", "program": "dft", "energy_above_hull_meV_per_atom": 0, "magnetic_order": "none"}, "notes_on_the_results": {"notes": ["Relaxing moves the nearest atoms: 2 Ga by 0.21 Å inwards on average; 2 Ag by 1.01 Å inwards on average. The distances that shorten by 0.4 Å or more, to under 3.6 Å, are 1 Ag–Ag from 3.88 to 2.69 Å, 2 Ag–Ga from 3.88 to 2.86 Å and 2 Ag–Ga from 4.07 to 2.87 Å.", "The crystal's gap in r²SCAN is 1.57 eV, and the vacancy leaves 2.0 empty states in it, about 1.3 eV above the valence band. Its filled levels lie in the valence band or near it, so any electrons that it frees lie that low, which doesn't rule out a deep donor.", "A learned potential (PET-OMat) gave DFT its first guess. It also pushed the atoms around this vacancy to look for other minima, and the lowest that it reached in that way led DFT to the form that counts. Such a search can miss a still lower one. From the undistorted crystal, DFT reached the same energy. Also relaxed: the same site from its first guess, 0.28 eV higher (its largest move is Ga's 0.57 Å and its shortest new contact is Ga–Ga at 2.73 Å)."]}, "run_times": {"this_property": ["The learned potential PET-OMat, relaxations of a supercell with a vacancy (63 atoms, 1 defect position): 39 s on 16 vCPUs (Intel Xeon).", "r²SCAN relaxation in a fixed cell, 4 runs (9 k-points): from 36 s (63 atoms, 5 steps) to 80 s (63 atoms, 11 steps) on 16 vCPUs (AMD EPYC), summing to 3.4 min.", "r²SCAN single point, 8 runs (63 atoms): from 23 s (9 k-points) to 68 s (9 k-points, spin-polarised) on 16 vCPUs (AMD EPYC), summing to 6.3 min.", "r²SCAN single point, 2 runs (8 atoms): 8 s (72 k-points) and 10 s (128 k-points) on 4 vCPUs (AMD EPYC).", "Together these used 2.8 vCPU-hours.", "Its runs, timed or not, include those on the perfect crystal, but not any shared ones behind its element's energy."]}}